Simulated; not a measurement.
{"formula": "Ca2AgRh3O8", "space_group": "R3m", "property": "electric field gradients and quadrupole couplings", "method": {"name": "r²SCAN", "program": "dft", "known_error": "In our tests on 74 crystals, none a known magnet or with a U, 83 quadrupole couplings lay typically 10% from the measured ones, but small ones can be far off, and in four salts with nearly degenerate d orbitals Fe's Mössbauer splittings were mostly 1.6 to 3 times too large."}, "notes": ["The gradients are for atoms at rest. Vzz is the tensor's principal value of largest size. A coupling is the size of eQVzz/h, for the isotope's tabulated quadrupole moment Q (Stone, IAEA, INDC(NDS)-0833, 2021). A site's number counts its element's sites in the structure's order.", "The remaining notes are on the crystal's structure and ground state.", "r²SCAN can choose the wrong magnetic order, or give one to a crystal that really has none."], "caution": "The crystal's structure or ground state is in some doubt; see the notes after the results.", "structure": {"cell": {"a": 6.262, "c": 15.953}, "sites": [["Ag", "3a", 0, 0, 0], ["Ca", "3a", 0, 0, 0.2499], ["Ca", "3a", 0, 0, 0.6308], ["Rh", "9b", 0.1672, 0.8328, 0.4618], ["O", "3a", 0, 0, 0.3968], ["O", "3a", 0, 0, 0.8591], ["O", "9b", 0.1495, 0.8505, 0.7327], ["O", "9b", 0.1855, 0.8145, 0.1951]], "relaxed_in": "r²SCAN", "starting_structure": "a calculated one from the Alexandria database"}, "values": {"sites": {"Ag": {"Vzz_1e21_V_per_m2": -3.71, "asymmetry": 0.33}, "Ca1": {"Vzz_1e21_V_per_m2": -0.54, "asymmetry": 0.23, "isotope": "43Ca", "quadrupole_coupling_size_MHz": 0.537, "highest_NQR_line_MHz": 0.115}, "Ca2": {"Vzz_1e21_V_per_m2": -4.11, "asymmetry": 0.01, "isotope": "43Ca", "quadrupole_coupling_size_MHz": 4.06, "highest_NQR_line_MHz": 0.869}, "Rh": {"Vzz_1e21_V_per_m2": -4.87, "asymmetry": 0.12}, "O1": {"Vzz_1e21_V_per_m2": -5.18, "asymmetry": 0.04, "Vzz_axis": "along c", "isotope": "17O", "quadrupole_coupling_size_MHz": 3.21, "highest_NQR_line_MHz": 0.962}, "O2": {"Vzz_1e21_V_per_m2": -2.17, "asymmetry": 0.12, "Vzz_axis": "along c (towards a neighbouring Ag)", "isotope": "17O", "quadrupole_coupling_size_MHz": 1.34, "highest_NQR_line_MHz": 0.402}, "O3": {"Vzz_1e21_V_per_m2": -6.38, "asymmetry": 0.58, "isotope": "17O", "quadrupole_coupling_size_MHz": 3.95, "highest_NQR_line_MHz": 1.12}, "O4": {"Vzz_1e21_V_per_m2": -7.54, "asymmetry": 0.73, "Vzz_axis": "at 86° to its shortest bond (to Rh)", "isotope": "17O", "quadrupole_coupling_size_MHz": 4.67, "highest_NQR_line_MHz": 1.29}}}, "ground_state": {"method": "r²SCAN", "program": "dft", "energy_above_hull_meV_per_atom": 69, "magnetic_order": "antiferromagnetic"}, "notes_on_the_results": {"notes": ["By Löwdin's projections, O1's p orbital along the axis of Vzz holds 1.71 electrons, and the two across it 1.60 each on average; O3's p orbital along the axis of Vzz holds 1.72 electrons, and the two across it 1.60 each on average; O4's p orbital along the axis of Vzz holds 1.76 electrons, and the two across it 1.60 each on average. These counts move charge from anions to cations, so they compare only between sites with like neighbours, and to about 0.03 electron. In our tests an imbalance of under 0.2 electron followed the gradient poorly.", "The gradients are those of the magnetic state, whose order, uneven filling of the orbitals or slight distortion can give a site a gradient or an asymmetry that the structure's symmetry forbids. Where it makes a site's atoms differ, the largest is given. Vzz runs from −6.38 to −5.32 at O3 and from −4.87 to −2.34 at Rh. An NQR line leaves out the hyperfine field of that order, which would split it.", "The remaining notes are on the crystal's structure and ground state.", "In its magnetic order, a distortion shifts atoms by up to 0.01 Å, which is averaged out in the structure that is given.", "Without a U, the gap in r²SCAN of a compound with moments on an open d shell can be several times too narrow.", "The ground state leaves out spin–orbit coupling, which is strong on Rh, and can change or remove the moments, and with them the order and any gap."]}, "run_times": {"this_property": ["r²SCAN single point with electric field gradients (28 atoms, 108 k-points, spin-polarised): 79 s on 16 vCPUs (AMD EPYC).", "r²SCAN single point (28 atoms, 108 k-points, spin-polarised): 2.0 min on 16 vCPUs (AMD EPYC).", "Together these used 54 vCPU-minutes."]}}